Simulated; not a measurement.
{"formula": "Cs3PaSe8", "space_group": "I-42m", "property": "spin–orbit splittings at the band edges", "method": {"name": "r²SCAN with spin–orbit coupling", "program": "dft", "known_error": "In our tests on 11 semiconductors with no atom heavier than tellurium, r²SCAN's split-off energies were typically 5% under the measured ones (in Carrier and Wei, arXiv:cond-mat/0403409), while its gaps are usually too narrow, and its spin splittings have had only one test against measurement (Sakano et al., arXiv:1205.3005)."}, "notes": ["The bands, and so the gap, were made self-consistent with spin–orbit coupling, with no atom moved.", "Coordinates of k are in the reciprocal axes of the conventional cell.", "The remaining notes are on the crystal's structure and ground state.", "Few compounds of Pa have been made, so a missing competing phase is likelier than usual.", "The gap in r²SCAN+rVV10 is typically 20 to 30% too narrow, by our tests.", "With spin–orbit coupling a gap in r²SCAN+rVV10 is usually too narrow, so it needn't be nearer the real one than the gap without."], "values": {"r²SCAN_gap_without_the_coupling_eV": 1.52, "r²SCAN_gap_with_the_coupling_eV": 1.33, "valence_top_at": "zone-boundary point k = (0.5, 0.5, 0)", "conduction_bottom_at": "near k = (0.5, 0, 0.33)", "valence_spin_splitting_meV": 0, "valence_spin_splitting_coefficient_α_eV_Å": "under 0.05", "conduction_spin_splitting_meV": 17, "conduction_spin_splitting_coefficient_α_eV_Å": 0.09}, "structure": {"cell": {"a": 9.179, "c": 10.12}, "sites": [["Cs", "2a", 0, 0, 0], ["Cs", "4d", 0, 0.5, 0.25], ["Pa", "2b", 0, 0, 0.5], ["Se", "8i", 0.1391, 0.1391, 0.2864], ["Se", "8i", 0.2211, 0.2211, 0.4958]], "relaxed_in": "r²SCAN+rVV10", "starting_structure": "a calculated one from the Alexandria database"}, "ground_state": {"method": "r²SCAN+rVV10", "program": "dft", "energy_above_hull_meV_per_atom": 0, "magnetic_order": "none"}, "notes_on_the_results": {"notes": ["Without the coupling, the conduction edge at the zone-boundary point k = (0.5, 0, 0.5) has three levels within 129 meV. With it, the second pair of levels there lies 93 meV higher than the first, and the third 155 meV higher. The closest fit to one threefold level has a split-off energy of 72 meV. That doesn't count as a value, since they may be unrelated f levels of Pa.", "Without the coupling, the valence edge isn't a threefold level that lies clear of the other bands, so it gets no split-off energy.", "Spins at the valence edge: the band's two branches lie within 1 meV of each other. Near the zone-boundary point k = (0.5, 0.5, 0) they have no splitting that is linear in k, or one with a coefficient under 0.05 eV Å. The fit gives about 0.047, which is too small to be resolved here.", "Spins at the conduction edge: the band's two branches lie 17 meV apart. The edge lies 0.103 Å⁻¹ from the zone-boundary point k = (0.5, 0, 0.5), where time reversal makes them meet, and 3.7 meV lower than the band there. Near that point they part by 2αk, with a linear coefficient α of 0.09 eV Å roughly along [0 0 1] and next to nothing across it. The spins keep mostly to one axis, roughly along [1 0 2]. Their component along it makes up 100% of their squared length, with each direction of k weighted by its splitting squared. The points that are equivalent to it, or nearly, have other axes, and over them all the share is 88%. Rashba's pattern makes up 2% of the spins' squared length, with the same weights."]}, "run_times": {"this_property": ["r²SCAN single point, 2 runs (12 atoms): 18 s (3×3×3 k-mesh) and 62 s (5×5×5 k-mesh) on 4 vCPUs (Intel Xeon).", "r²SCAN single point with band energies, 3 runs (12 atoms, 3×3×3 k-mesh): from 53 s (bands at 31 k-points) to 59 s (bands at 36 k-points) on 4 vCPUs (Intel Xeon), summing to 2.8 min.", "r²SCAN+SOC single point with band energies (12 atoms, 3×3×3 k-mesh, with a search for the band edges over many further k-points): 67 s on 16 vCPUs (Intel Xeon).", "Together these used 34 vCPU-minutes."]}}